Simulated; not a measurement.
{"reaction": "[Pd(NH₃)(H₂O)₃]²⁺ + NH₃ ⇌ [Pd(NH₃)₂(H₂O)₂]²⁺ + H₂O", "what": "Binding of NH₃, to give Pd(II) with 2 × ammonia, at a net charge of +2", "ligand": {"name": "ammonia", "as_a_neutral_molecule": "NH₃", "SMILES_without_its_movable_protons,_and_with_its_donors_numbered": "[NH3:1]"}, "about": "An equilibrium in water at 25 °C and infinite dilution, of the sort that decides what wet etches, cleans and polishes dissolve and keep in solution. A complex here has one central atom, and is given in its lowest form found, with whatever number of bound waters that has. Ions and ligands are crossed to fill series, so many of these species would really precipitate, polymerise or react further, or form too slowly to be seen, and none of that is considered.", "series": ["Binding of NH₃, to give M(II) with 2 × ammonia, at a net charge of +2", "Binding of L, with a charge of 0, to give Pd(II) with 2 × L, at a net charge of +2", "Binding of NH₃, to give Pd(II) with n × ammonia, at a net charge of +2"], "method": {"solvent": "There are two models of the water, both inside a continuum. The fuller one gives each solute 12 explicit outer waters, beyond any that are bound to its centre. The other has no outer waters. The continuum has no hydrogen bonds, and hydrates small or highly charged ions too weakly, so without outer waters a reaction that neutralises charge is often too favourable by many powers of ten.", "structures": "The learned potential OrbMol-v2, with a cheap continuum and corrections from DFT, searched the number of bound waters, the donors, the protons' places, the shape and the conformation. The lowest forms were then relaxed in B3LYP-D4 by PySCF, in C-PCM water with SMD's radii, with def2-SVP on H to F, def2-TZVP on heavier atoms (less the main groups' f functions), and diffuse functions on N, chalcogens and halogens. They were ranked by their free energy in ωB97M-V, the main method, less 8 kJ/mol for each bound water, which is our estimate of its gain from outer waters. The lowest was given outer waters, as were any close second and any likely form with one or two more bound waters, which may last only among outer ones. The lowest of those was then taken, by that method and the potential's vibrations, or by DFT's own where those were in doubt. It's used in every method. The model with no outer waters uses the form from which that cluster was begun, which needn't be its own lowest. Except under its clusters, a species is described below as it is with no outer waters.", "outer_waters": "The learned potential searched about 250 arrangements of the outer waters on that form, and B3LYP-D4 relaxed the whole of the likeliest cluster in which the solute keeps its protons and ligands. Its vibrations are from one-sided differences of DFT's forces, less the potential's estimate of their anharmonic error. A solute X has the chemical potential of X(H₂O)₁₂, less that of (H₂O)₁₂ at a twelfth of the liquid's concentration. One minimum so stands for the liquid's many arrangements. Bound waters may come off as it relaxes, which leaves more than 12 outer ones, and those further ones are subtracted at water's own chemical potential. The solute's conformation isn't searched again among the waters, so it may keep an inner hydrogen bond that they would really open. A free ligand, or an ion with only water's ligands, usually has the mean of two or three independent searches. Any CCSD(T) value with outer waters is ωB97M-V's, plus what CCSD(T) changes in the reaction without them, in which each proton is for this counted as H₃O⁺ less H₂O. There is none if a species has another form among the waters.", "free_energies": "All methods share the terms for nuclear motion: a rigid rotor with B3LYP-D4's unscaled harmonic vibrations, from differences of its forces, with Grimme's free-rotor entropy for modes under about 100 cm⁻¹. Small imaginary wavenumbers, which waters' nearly free turns often give, count as real. The terms include the spin's multiplicity and the symmetry number, which for a complex and its clusters is that of its donors on the nearest ideal polyhedron, halved if it's chiral and its ligand isn't. A linear complex has the whole molecule's, if that is larger. Other forms, conformers and orbital degeneracy aren't counted. Solutes are at 1 mol/L, and water is the pure liquid.", "energies": "Final energies are single points by PySCF, in the def2-TZVPD basis with density fitting, in SMD's continuum of water at 25 °C, with SMD18's radii for Br and I and at least 2 Å for each metal. Elements past Kr have def2's scalar-relativistic core potentials, and there is no other relativity, no spin–orbit coupling and no counterpoise correction. The second continuum is C-PCM, with 1.2 times the van der Waals radii (1.32 Å for H, and at least 2.4 Å for metals) and no surface tensions. The values in a vacuum are on the same structures. There most ions with two or more negative charges don't bind their last electrons, which only the basis holds in. CCSD(T) is a composite estimate of its basis limit in a vacuum, with ωB97M-V's solvation energy added: Hartree–Fock in quadruple zeta, MP2's correlation extrapolated from triple and quadruple zeta (both by PySCF), and Psi4's DLPNO-CCSD(T) less its local MP2 in triple zeta, with its normal cut-offs, but for a tight one on pairs and looser ones on triples. The bases are jun-cc-pV(n+d)Z for H, B to F and Al to Cl, cc-pwCVnZ for the d block, and aug-cc-pwCVnZ less its highest diffuse shell for the heavier p block, with core potentials from Cu on. The d block's outer cores and the heavier p block's d shells are correlated, and other cores are frozen. On 14 small reactions of ours, the local approximation was 0.014 eV (0.6% of their mean size) from canonical CCSD(T) on average, and at most 0.04 eV (3%), and bound every complex a little too weakly.", "water": "With outer waters, a water molecule's chemical potential is the step from (H₂O)₁₂ to (H₂O)₁₃, by the means of about 16 searches of each. Without them, it's that of one molecule in the continuum, at 55.34 mol/L.", "properties": "Charges, spins and Wiberg's bond orders are of ωB97M-V's orbitals in SMD, in intrinsic atomic orbitals that are built on the free atoms' Hartree–Fock orbitals. The frontier levels are that calculation's too, where the lowest empty one is often a diffuse state, and the dipole is about the centre of mass.", "tests": "Of 464 species that were searched again with twice the starts, 13 came out over 14 kJ/mol lower with outer waters, which is 2.5 powers of ten in a constant, and 13 as much higher. The largest fall was 25 kJ/mol. Of 925 searches of outer waters on ions that had several, 1 ended over 25 kJ/mol above their middle one, or the lower of two. Such a stray is left out, but wouldn't be noticed in a complex with a ligand, which nearly always has only one. In 189 reactions with no outer waters, ωB97M-V/def2-QZVPPD was 2.9 kJ/mol from the main method on average (4.2% of their free energies' mean size). In 189 reactions with no outer waters, ωB97M-V by Psi4 was 0.9 kJ/mol from the main method on average (1.3% of their free energies' mean size).", "runs": "The runs below include those on rival forms, whose warnings needn't apply to the forms that are used."}, "results": [{"model": "with 12 outer waters", "equation": "[Pd(NH₃)(H₂O)₃]²⁺ + NH₃ ⇌ [Pd(NH₃)₂(H₂O)₂]²⁺ + H₂O", "known_error": "Against 553 binding constants that were measured, or follow from measured constants, ωB97M-V's values with 12 outer waters were 2.5 powers of ten off on average (50% of their mean size), with a mean error of +1.8. The other methods' average misses were: PBE0-D3(BJ) 3.3, r²SCAN-D4 2.9, CCSD(T) 2.5 (on 131). Between like-charged cases that differ only in the ion or the ligand, the 2741 changes were off by 67% of their measured mean size, and 92% of the 1754 of a power of ten or more had the right sign. Within one oxidation state, the 2708 changes were off by 67% of their measured mean size, and 92% of the 1736 of a power of ten or more had the right sign. The check of ωB97M-V, whose marks were 2 powers of ten, 50% and 85%, was missed. For the 270 with a ligand that we class, like this one, as binding by one donor, the mean error was +0.3, with a standard deviation of 1.9. For the 78 with this case's charges, the mean error was +2.4, with a standard deviation of 1.8. For the 11 with this ion, the mean error was +0.3, with a standard deviation of 1.9. For the 23 with this ligand, the mean error was +1.3, with a standard deviation of 1.1.", "scatter": "Independent searches of one solute's outer waters scatter by about 6 kJ/mol, which here is a standard deviation of about 1.5 in the value.", "log₁₀ K of binding": {"ωB97M-V": 10.1, "PBE0-D3(BJ)": 9.6, "r²SCAN-D4": 9.0, "CCSD(T)": 11.0}, "agreement": "The 4 methods agree in sign, and span 2.0, or 20% of ωB97M-V's value. They share the structures and the model of the water, whose errors aren't in that spread."}, {"model": "with no outer waters", "equation": "[Pd(NH₃)(H₂O)₃]²⁺ + NH₃ ⇌ [Pd(NH₃)₂(H₂O)₂]²⁺ + H₂O", "known_error": "Against 553 binding constants that were measured, or follow from measured constants, ωB97M-V's values with no outer waters were 9.3 powers of ten off on average (185% of their mean size), with a mean error of +9.3. The other methods' average misses were: PBE0-D3(BJ) 10.0, r²SCAN-D4 10.1, LC-ωPBE-D3(BJ) 10.4, CCSD(T) 9.1 (on 188). Between like-charged cases that differ only in the ion or the ligand, the 2741 changes were off by 121% of their measured mean size, and 93% of the 1754 of a power of ten or more had the right sign. Within one oxidation state, the 2708 changes were off by 120% of their measured mean size, and 93% of the 1736 of a power of ten or more had the right sign. The check of ωB97M-V, whose marks were 2 powers of ten, 50% and 85%, was missed. For the 270 with a ligand that we class, like this one, as binding by one donor, the mean error was +6.9, with a standard deviation of 5.1. For the 78 with this case's charges, the mean error was +4.3, with a standard deviation of 3.5. For the 11 with this ion, the mean error was +6.0, with a standard deviation of 3.2. For the 23 with this ligand, the mean error was +3.0, with a standard deviation of 1.5.", "log₁₀ K of binding": {"ωB97M-V": 13.2, "PBE0-D3(BJ)": 14.4, "r²SCAN-D4": 13.9, "LC-ωPBE-D3(BJ)": 14.2, "CCSD(T)": 14.1}, "agreement": "The 5 methods agree in sign, and span 1.2, or 9% of ωB97M-V's value. They share the structures and the model of the water, whose errors aren't in that spread.", "in_another_continuum": {"ωB97M-V in C-PCM": 14.0}}], "free_energy's_parts_kJ_per_mol": {"ωB97M-V energy in a vacuum": -96.2, "ωB97M-V SMD solvation": 6.5, "B3LYP-D4 nuclear motion, with spin and symmetry": 14.6, "total with no outer waters": -75.1, "ωB97M-V change to the model with outer waters": 17.7, "total with 12 outer waters": -57.4}, "species": [{"species": "[Pd(NH₃)(H₂O)₃]²⁺", "spin": "singlet", "spins_tried": ["singlet"], "coordination_number": 4, "shape": "square planar", "opposite_each_other": ["H₂O and H₂O", "H₂O and NH₃"], "bonds_to_the_centre": [{"donor": "NH₃", "B3LYP-D4_lengths_Å": [2.011], "ωB97M-V_bond_orders": [0.51]}, {"donor": "H₂O", "B3LYP-D4_lengths_Å": [2.052, 2.053, 2.081], "ωB97M-V_bond_orders": [0.31, 0.31, 0.26]}], "ωB97M-V_charges_e": {"Pd": 1.03, "NH₃": 0.36, "H₂O, on average": 0.2}, "most_positive_proton": {"on": "O", "ωB97M-V_charge_e": 0.454, "B3LYP-D4_bond_length_Å": 0.975}, "ωB97M-V_levels_eV": {"highest filled": -10.784, "lowest empty": -0.739}, "ωB97M-V_dipole_D": 2.95, "ωB97M-V_SMD_solvation_energy_kJ_per_mol": -942.7, "CCSD_T1_diagnostic": 0.0162, "B3LYP-D4_zero_point_energy_kJ_per_mol": 304.1, "symmetry_number": 2, "searched": {"relaxations by the learned potential": 264, "constitutions ranked by DFT": 5, "forms that DFT began to relax": 5}, "its_clusters_with_outer_waters": [{"hydrogen_bonds_given_to_the_outer_waters": 7, "hydrogen_bonds_taken_from_them": 2, "ωB97M-V_charge_on_them_e": 0.56, "B3LYP-D4_bonds_to_the_centre_Å": {"NH₃": [2.023], "H₂O": [2.032, 2.044, 2.075]}, "ωB97M-V_chemical_potential_less_that_with_no_outer_waters_kJ_per_mol": -29.7}]}, {"species": "NH₃", "spin": "singlet", "most_positive_proton": {"on": "N", "ωB97M-V_charge_e": 0.304, "B3LYP-D4_bond_length_Å": 1.023}, "ωB97M-V_most_negative_donor's_charge_e": -0.91, "ωB97M-V_levels_eV": {"highest filled": -10.225, "lowest empty": 1.528}, "ωB97M-V_dipole_D": 2.06, "ωB97M-V_SMD_solvation_energy_kJ_per_mol": -13.8, "CCSD_T1_diagnostic": 0.0081, "B3LYP-D4_zero_point_energy_kJ_per_mol": 88.7, "symmetry_number": 3, "searched": {"relaxations by the learned potential": 88, "constitutions ranked by DFT": 1, "forms that DFT began to relax": 1}, "its_clusters_with_outer_waters": [{"hydrogen_bonds_given_to_the_outer_waters": 0, "hydrogen_bonds_taken_from_them": 1, "ωB97M-V_charge_on_them_e": -0.11, "ωB97M-V_chemical_potential_less_that_with_no_outer_waters_kJ_per_mol": 13.4}, {"hydrogen_bonds_given_to_the_outer_waters": 0, "hydrogen_bonds_taken_from_them": 1, "ωB97M-V_charge_on_them_e": -0.12, "ωB97M-V_chemical_potential_less_that_with_no_outer_waters_kJ_per_mol": 7.4}, {"hydrogen_bonds_given_to_the_outer_waters": 1, "hydrogen_bonds_taken_from_them": 1, "ωB97M-V_charge_on_them_e": -0.1, "ωB97M-V_chemical_potential_less_that_with_no_outer_waters_kJ_per_mol": 12.0}]}, {"species": "[Pd(NH₃)₂(H₂O)₂]²⁺", "spin": "singlet", "spins_tried": ["singlet"], "coordination_number": 4, "shape": "square planar", "opposite_each_other": ["H₂O and NH₃", "H₂O and NH₃"], "bonds_to_the_centre": [{"donor": "NH₃", "B3LYP-D4_lengths_Å": [2.019, 2.023], "ωB97M-V_bond_orders": [0.48, 0.47]}, {"donor": "H₂O", "B3LYP-D4_lengths_Å": [2.091, 2.091], "ωB97M-V_bond_orders": [0.25, 0.25]}], "ωB97M-V_charges_e": {"Pd": 0.96, "NH₃, on average": 0.34, "H₂O, on average": 0.18}, "most_positive_proton": {"on": "O", "ωB97M-V_charge_e": 0.449, "B3LYP-D4_bond_length_Å": 0.974}, "ωB97M-V_levels_eV": {"highest filled": -10.513, "lowest empty": -0.281}, "ωB97M-V_dipole_D": 1.99, "ωB97M-V_SMD_solvation_energy_kJ_per_mol": -919.3, "CCSD_T1_diagnostic": 0.0162, "B3LYP-D4_zero_point_energy_kJ_per_mol": 340.9, "symmetry_number": 2, "searched": {"relaxations by the learned potential": 352, "constitutions ranked by DFT": 7, "forms that DFT began to relax": 6}, "B3LYP-D4_harmonic_wavenumbers_cm⁻¹": "77i 20 88 110 141 186 188 221 238 393 409 491 516 568 601 727 752 764 783 807 818 1288 1301 1569 1573 1578 1581 1588 1615 3428 3431 3535 3536 3539 3540 3712 3713 3783 3783", "B3LYP-D4_atoms_Å": "Pd 0.000 0.000 0.000; N 1.545 -1.291 0.204; H 2.140 -1.036 1.000; H 2.138 -1.305 -0.633; H 1.212 -2.248 0.364; N -0.652 -1.065 -1.587; H -0.892 -2.028 -1.326; H -1.494 -0.630 -1.980; H 0.051 -1.112 -2.333; O 0.638 1.071 1.678; O -1.620 1.296 -0.261; H 1.586 1.296 1.683; H 0.167 1.917 1.781; H -1.345 2.217 -0.413; H -2.209 1.324 0.515", "its_clusters_with_outer_waters": [{"hydrogen_bonds_given_to_the_outer_waters": 7, "hydrogen_bonds_taken_from_them": 2, "ωB97M-V_charge_on_them_e": 0.42, "B3LYP-D4_bonds_to_the_centre_Å": {"NH₃": [2.026, 2.029], "H₂O": [2.075, 2.076]}, "ωB97M-V_chemical_potential_less_that_with_no_outer_waters_kJ_per_mol": -10.1}], "the_first_cluster's_B3LYP-D4_atoms_Å": "Pd 0.000 0.000 0.000; N 1.864 -0.801 0.035; H 2.557 -0.105 0.324; H 2.155 -1.191 -0.874; H 1.866 -1.558 0.735; N -0.397 -0.871 -1.786; H -1.075 -1.629 -1.658; H -0.825 -0.187 -2.417; H 0.439 -1.262 -2.249; O 0.352 0.854 1.859; O -1.946 0.722 -0.014; H 1.304 1.112 2.071; H -0.254 1.599 2.115; H -1.954 1.717 -0.126; H -2.336 0.552 0.900; O -1.962 3.381 -0.013; H -1.171 3.779 -0.408; H -1.785 3.361 0.955; O 2.869 1.307 2.379; H 3.047 1.959 3.073; H 3.156 0.431 2.751; O -2.935 0.214 2.385; H -3.756 -0.283 2.142; H -2.304 -0.438 2.767; O 1.430 -2.685 2.320; H 0.596 -2.318 2.704; H 1.412 -3.637 2.498; O -1.546 2.615 2.604; H -1.492 3.070 3.458; H -2.219 1.906 2.709; O 3.538 -1.181 3.220; H 3.623 -1.282 4.180; H 2.788 -1.770 2.961; O -3.949 -0.863 -1.165; H -3.233 -0.240 -0.913; H -4.482 -0.385 -1.819; O -5.060 -1.154 1.355; H -5.922 -0.713 1.406; H -4.773 -1.057 0.414; O 2.103 -4.683 -2.697; H 2.970 -5.112 -2.622; H 1.716 -5.060 -3.503; O 2.177 -1.934 -2.665; H 2.200 -2.919 -2.735; H 2.701 -1.602 -3.409; O -0.729 -1.270 3.285; H -0.637 -1.206 4.265; H -0.268 -0.482 2.922; O -0.495 -1.213 6.036; H 0.360 -0.869 6.339; H -1.151 -0.646 6.470"}], "run_times": ["a search by a learned potential (OrbMol-v2, with a cheap continuum), with single points by B3LYP-D4 in C-PCM water in PySCF, 4 runs (3 to 18 atoms): 18 to 126 s each on 8 vCPUs (AMD EPYC, Intel Xeon).", "relaxation of the likeliest forms by B3LYP-D4 in C-PCM water, in PySCF, 4 runs (3 to 15 atoms): 17 to 227 s each on 4 vCPUs (AMD EPYC).", "a search by a learned potential (OrbMol-v2, with a cheap continuum), with single points and forces by B3LYP-D4 in C-PCM water in PySCF, 2 runs (17 to 18 atoms): 105 to 141 s each on 8 vCPUs (AMD EPYC, Intel Xeon).", "vibrations by B3LYP-D4 in C-PCM water, in PySCF, 5 runs (3 to 15 atoms): 5 to 490 s each on 4 vCPUs (AMD EPYC).", "def2-TZVPD single points in PySCF, in four functionals in SMD water, and in ωB97M-V also in C-PCM and a vacuum, 8 runs (3 to 15 atoms): 11 to 322 s each on 4 vCPUs (AMD EPYC).", "a search of outer waters by a learned potential (OrbMol-v2, with a cheap continuum), 5 runs (40 to 51 atoms): 514 to 866 s each on 32 vCPUs (AMD EPYC).", "relaxation with outer waters by B3LYP-D4 in C-PCM water, in PySCF, 5 runs (40 to 51 atoms): 252 to 884 s each on 16 vCPUs (AMD EPYC, Intel Xeon).", "vibrations with outer waters by B3LYP-D4 in C-PCM water, in PySCF, 7 runs (40 to 51 atoms): 763 to 1,455 s each on 32 vCPUs (AMD EPYC, Intel Xeon).", "def2-TZVPD single points in PySCF, in three functionals in SMD water, 2 runs (50 to 51 atoms): 917 to 1,106 s each on 16 vCPUs (AMD EPYC, Intel Xeon).", "def2-TZVPD single points in PySCF, in three functionals in SMD water, 3 runs (40 atoms): 663 to 699 s each on 8 vCPUs (AMD EPYC).", "relaxation of the likeliest forms by B3LYP-D4 in C-PCM water, in PySCF (15 atoms): 68 s on 8 vCPUs (AMD EPYC)."]}